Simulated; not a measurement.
{"formula": "Al2CS", "space_group": "I-42d", "property": "point defect", "of": {"defect": "Si on Al's site"}, "method": {"name": "r²SCAN supercell at one k-point, searched from several starting structures in PBEsol, corrected for its size, and set against HSE06's band edges", "program": "VASP 6.6.1, with our DFT code for the band edges and the permittivity, and pydefect 0.10.1 for the correction", "known_error": "Twenty donors' levels were 0.15 eV from measured ones on average, but the seven deeper than 0.1 eV were 0.4 off and the worst 1.4; formation energies were 0.5 eV off for Schottky and Frenkel pairs, nearly all in halides, and a like calculation of neutral oxygen vacancies was 0.8 eV off."}, "notes": ["Charges from +1 to −1 were calculated, in a supercell of 64 atoms whose images lie 10.0 Å apart. There, at one mean-value k-point, away from Γ, VASP relaxed eleven defect structures with PBEsol, and then, with r²SCAN, the best at each charge that the defect held. A relaxation stops, often at its first step in the second functional, once it is predicted to gain under 4 meV more in the first or 8 meV in the second, and that gain is counted. One that runs out of steps may have up to 50 meV left. The size correction (after Kumagai and Oba) uses a static permittivity of 8.9 to 10.4 by axis.", "Aligned by the mean electrostatic potential, HSE06's valence-band top lies 0.47 eV below r²SCAN's, and its conduction-band bottom 0.01 eV below r²SCAN's, whose gap is 2.07 eV with the supercell's settings. Unless it is said below, a deep level stays put while those edges move, so its depth changes by that edge's shift.", "The remaining notes are on the crystal's structure and ground state.", "The gap in r²SCAN is typically 20 to 30% too narrow, by our tests."], "caution": "Some of these results are doubtful; see the notes after them.", "structure": {"cell": {"a": 5.015, "c": 9.68}, "sites": [["Al", "8d", 0.1762, 0.25, 0.125], ["C", "4a", 0, 0, 0], ["S", "4b", 0, 0, 0.5]], "relaxed_in": "r²SCAN", "starting_structure": "a calculated one from the Open Quantum Materials Database"}, "values": {"host_band_gap_eV": 2.52, "stable_charges": [1, 0], "transition_levels": [{"charges": "+1/0", "above_valence_band_eV": 2.48, "below_conduction_band_eV": 0.05, "kind": "shallow donor"}], "formation_energy_with_fermi_level_at_valence_band_top_eV": {"+1": -0.87, "0": 1.61}, "formation_energy_with_fermi_level_in_mid_gap_eV": 0.4, "growth_for_these_energies": {"favours_the_defect": "most", "chemical_potentials_from_elements_at_0_K_eV": {"Si": 0.0, "Al": -0.03}, "in_equilibrium_with": ["elemental Si", "solid Al₄CS₄ from our own calculations", "solid SiC from the Materials Project"]}}, "ground_state": {"method": "r²SCAN", "program": "our DFT code", "energy_above_hull_meV_per_atom": 0, "magnetic_order": "none"}, "notes_on_the_results": {"notes": ["The level (+1/0) is shallow: no deeper state of its electron was found by a search that began in PBEsol, and a hydrogen-like model with a calculated band mass of 0.33 free-electron masses binds it by roughly 0.046 eV.", "At a charge of +1, it has 2 C at 1.84 Å and 2 S at 2.29 Å, where Al had 2 C at 1.95 Å and 2 S at 2.38 Å.", "With the Fermi level at the valence-band top, the formation energy is 5.02 eV at a charge of −1. By these runs that charge is never stable, and in a larger cell the defect may not keep it.", "With the Fermi level less than 0.87 eV above the valence-band top its energy is below zero, so it would form until it had pushed the Fermi level back.", "Only the nearest neighbours are listed, so longer bonds may be left out. HSE06 often makes so wide a gap too narrow, by a few tenths of an eV or, in the widest, by over 2 eV, so levels may lie further from one edge or both than is given, and one just inside the true gap may be missed. The edges' error also passes into the formation energies of charged states, and of those with a shallow or localised carrier."]}, "run_times": {"this_property": ["Our DFT code, r²SCAN single point (8 atoms, 75 k-points): 3 s on 4 vCPUs (AMD EPYC 9R45).", "Our DFT code, HSE06 single point with band energies (8 atoms, 75 k-points, bands at 2 k-points): 16 s on 16 vCPUs (Intel Xeon).", "Our DFT code, r²SCAN single point with band energies (8 atoms, 147 k-points, bands at 4 k-points): 3 s on 4 vCPUs (AMD EPYC 9R45).", "Our DFT code, r²SCAN DFPT Γ-point phonons, permittivity and Born charges with their ground state (8 atoms, 128 k-points, further k-points of its own for the field's response): 12 s on 16 vCPUs (Intel Xeon).", "pydefect, finite-size charge corrections, 10 runs: 2 to 3 s each on 4 vCPUs (AMD EPYC), summing to 28 s.", "Its runs, timed or not, include those on the perfect crystal, and any on an element, but not those behind its hull of competing phases."]}}